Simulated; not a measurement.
{"formula": "MgP2O6", "space_group": "C2/c", "property": "point defect", "of": {"defect": "C on O's site", "site": ["O", "8f", 0.0759, 0.1072, 0.1517]}, "method": {"name": "HSE06 supercell at one k-point, with the atoms held where r²SCAN left them after a search in PBEsol, and corrected for its size", "program": "VASP 6.6.1, with our DFT code for the band gap and the permittivities, and pydefect 0.10.1 for the correction", "known_error": "Only two deep acceptors' levels were checked, which were 0.06 and 0.13 eV deeper than measured."}, "notes": ["Each charge's spin was chosen at a k-point that splits degenerate levels, and in PBEsol unless another came close there, so a higher one may be the true one. Only the nearest neighbours are listed, so longer bonds may be left out.", "The remaining notes are on the crystal's structure and ground state.", "The gap in r²SCAN is typically 20 to 30% too narrow, by our tests."], "caution": "Some of these results are doubtful; see the notes after them.", "structure": {"cell": {"a": 11.749, "b": 8.261, "c": 9.982, "beta": 119.04}, "sites": [["Mg", "4c", 0.25, 0.25, 0], ["Mg", "4e", 0, 0.5526, 0.25], ["P", "8f", 0.0088, 0.2383, 0.4768], ["P", "8f", 0.1972, 0.0096, 0.6967], ["O", "8f", 0.0289, 0.3809, 0.4033], ["O", "8f", 0.0493, 0.2588, 0.9185], ["O", "8f", 0.0759, 0.1072, 0.1517], ["O", "8f", 0.1444, 0.146, 0.5665], ["O", "8f", 0.2016, 0.4191, 0.8246], ["O", "8f", 0.2333, 0.0795, 0.8474]], "relaxed_in": "r²SCAN", "starting_structure": "a calculated one from the Materials Project"}, "values": {"host_band_gap_eV": 7.74, "stable_charges": [2, 1, 0, -1, -2], "transition_levels": [{"charges": "+2/+1", "above_valence_band_eV": 1.52, "below_conduction_band_eV": 6.22}, {"charges": "+1/0", "above_valence_band_eV": 2.25, "below_conduction_band_eV": 5.49}, {"charges": "0/-1", "above_valence_band_eV": 4.03, "below_conduction_band_eV": 3.71}, {"charges": "-1/-2", "above_valence_band_eV": 5.66, "below_conduction_band_eV": 2.08}]}, "ground_state": {"method": "r²SCAN", "program": "our DFT code", "energy_above_hull_meV_per_atom": 0, "magnetic_order": "none"}, "notes_on_the_results": {"notes": ["Charges from +2 to −2 were calculated, in a supercell of 108 atoms whose images lie 10.0 Å apart. There, at one mean-value k-point, away from Γ, VASP relaxed 20 defect structures with PBEsol, and then, with r²SCAN, the best at each charge that the defect held. A relaxation stops, often at its first step in the second functional, once it is predicted to gain under 4 meV more in the first or 8 meV in the second, and that gain is counted. One that runs out of steps may have up to 50 meV left. The size correction (after Kumagai and Oba) uses a static permittivity of 4.6 to 6.0 by axis. Of three sites it is on the one that is lowest at a charge of −2, by 2.49 and 3.39 eV in PBEsol. Its other charges were started only there, and on another site its levels may differ. Of the six sites that O has, only three were calculated.", "VASP then ran HSE06 on five of the defect's structures and on the perfect cell, with the atoms held. Those are the states that were stable in r²SCAN or might become so, and the hybrid hasn't tested any other charge. The valence-band top is the perfect cell's highest level, moved by r²SCAN's step from its k-point to the true top, and the gap of 7.7 eV is HSE06's by our DFT code.", "As the Fermi level rises through the gap, the defect's charge goes from +2 to +1, then 0, then −1, then −2. (+2/+1) lies 1.52 eV above the valence-band top and 6.22 eV below the conduction-band bottom. (+1/0) lies 2.25 eV above the valence-band top and 5.49 eV below the conduction-band bottom. (0/−1) lies 4.03 eV above the valence-band top and 3.71 eV below the conduction-band bottom. (−1/−2) lies 5.66 eV above the valence-band top and 2.08 eV below the conduction-band bottom.", "Counting from the valence-band top, the study from r²SCAN's energies, in the same gap, has (+2/+1) at 1.54 eV; (+1/0) at 2.01 eV; (0/−1) at 4.03 eV; (−1/−2) at 5.71 eV.", "At a charge of −2, it has 2 P at 1.61 Å, where O had 2 P at 1.60 Å, and lies 0.3 Å off the site. At a charge of −1, with one unpaired electron and 74% of the atoms' spin on one C, it has 2 P at 1.67 Å, where O had 2 P at 1.60 Å, and lies 0.3 Å off the site. At a charge of 0, with two unpaired electrons and 77% of the atoms' spin on one C, it has 2 P at 1.74 Å, where O had 2 P at 1.60 Å. At a charge of +1, with one unpaired electron and 65% of the atoms' spin on one C, it has 1 O at 1.37 Å and 1 P at 1.78 Å, where O had 2 P at 1.60 Å (of which 1 P is now 1.80 Å away), and lies 0.4 Å off the site, and one P atom has moved 1.0 Å off its site. At a charge of +2, it has 1 O at 1.27 Å, where O had 2 P at 1.60 Å (of which 2 P are now 1.83 to 1.86 Å away), and lies 0.6 Å off the site, and one P atom has moved 1.1 Å off its site.", "HSE06 often makes so wide a gap too narrow, by a few tenths of an eV or, in the widest, by over 2 eV, so levels may lie further from one edge or both than is given, and one just inside the true gap may be missed.", "Another form of this crystal is 2 meV per atom lower, so this one may be unstable to a distortion that this supercell can't hold."]}, "run_times": {"this_property": ["Our DFT code, r²SCAN single point (36 atoms, 30 k-points): 37 s on 4 vCPUs (AMD EPYC).", "Our DFT code, HSE06 single point with band energies (36 atoms, 16 k-points, bands at 1 k-point): 1.8 min on 16 vCPUs (AMD EPYC).", "Our DFT code, r²SCAN single point with band energies (36 atoms, 48 k-points, bands at 4 k-points): 10 s on 16 vCPUs (AMD EPYC).", "Our DFT code, r²SCAN DFPT Γ-point phonons, permittivity and Born charges with their ground state (36 atoms, 30 k-points, further k-points of its own for the field's response): 94 s on 16 vCPUs (AMD EPYC).", "pydefect, finite-size charge corrections, 22 runs: 2 to 3 s each on 4 vCPUs (AMD EPYC), summing to 56 s.", "Its runs, timed or not, include those on the perfect crystal, and the semilocal search for the defect's structures."]}}